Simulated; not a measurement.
{"formula": "YbAgGe", "space_group": "P-62m", "property": "relaxed structure and ground state", "method": {"name": "OFR2", "program": "VASP 6.6.1", "in_general": "The crystal is relaxed with density functional theory in VASP, a plane-wave PAW code, using OFR2, a meta-GGA functional that takes the density's Laplacian in place of the orbitals' kinetic energy, with spin. DFT starts from a learned potential's guess (PET-MAD or PET-OMat) where that lies near the starting structure, and from the starting structure too where the guess goes far. A few collinear magnetic orders are tried wherever a moment survives, and the relaxation keeps the starting symmetry unless such an order lowers it. All this is at 0 K, for perfectly ordered crystals, without zero-point energy, spin–orbit coupling, a Hubbard U or long-range dispersion forces. VASP gives the energies, forces and stresses, and our own optimiser moves the atoms and the cell, with the stress corrected for the finite cutoff. In our tests 14 of 17 magnets with up to four atoms gave a result, for 4 to 38 core-hours each, and most larger ones hadn't after three hours on 16 CPUs. Its stress missed its energy's slope by enough to move the volumes of elemental H, Mn and Fe by 4 to 5%, and its forces on Zr were noisy by up to 0.08 eV/Å. Two elements that it doesn't take here converged in it to energies that seem too low by over 0.1 eV per atom, and a compound could do the same.", "caveats": ["In our tests this functional took one or more elements, which it isn't run on, to energies that seem too low by over 0.1 eV per atom. A compound could do the same."]}, "values": {"volume_Å3_per_atom": 20.01, "density_g_per_cm3": 9.78, "formation_energy_eV_per_atom": -0.56, "band_gap_eV": 0.0, "magnetic_order": "none"}, "structure": {"cell": {"a": 7.025, "c": 4.213}, "sites": [["Yb", "3f", 0.4215, 0, 0], ["Ag", "3g", 0.7544, 0, 0.5], ["Ge", "1a", 0, 0, 0], ["Ge", "2d", "1/3", "2/3", 0.5]], "relaxed_in": "OFR2", "starting_structure": "a measured one from the Crystallography Open Database", "before_relaxation": {"space_group": "P-62m", "cell": {"a": 7.052, "c": 4.139}, "sites": [["Yb", "3f", 0.4184, 0, 0], ["Ag", "3g", 0.7499, 0, 0.5], ["Ge", "1a", 0, 0, 0], ["Ge", "2d", "1/3", "2/3", 0.5]]}}, "measured": ["Measured at an unlisted temperature: a = 7.052 Å and c = 4.139 Å (Zeitschrift für Kristallographie 212, 58, 1997; COD 8103393). The relaxed volume is 1.0% larger. In the measured cell, the relaxed fractional coordinates put every atom within 0.04 Å of its measured place."], "notes_on_the_results": {"notes": ["Relaxed YbAgGe: space group P-62m, 9 atoms in the primitive cell, 20.01 Å³ per atom, 9.78 g/cm³", "Neighbours: Yb has 5 Ge (1 at 2.96 and 4 at 2.98 Å), 6 Ag (2 at 3.15 and 4 at 3.33 Å) and 4 Yb at 3.64 Å. Ag has 4 Ge (2 at 2.70 and 2 at 2.72 Å), 2 Ag at 2.99 Å and 6 Yb (2 at 3.15 and 4 at 3.33 Å). Ge1 has 6 Ag at 2.72 Å and 3 Yb at 2.96 Å. Ge2 has 3 Ag at 2.70 Å and 6 Yb at 2.98 Å.", "Formation energy: −0.560 eV per atom, from fcc Yb (space group Fm-3m), fcc Ag (space group Fm-3m) and Ge (space group Fd-3m).", "Yb's 4f electrons are in the valence. Functionals often place such levels poorly, and we haven't tested OFR2 on them.", "Magnetism: no moments. No lower state came from starting with parallel spins.", "Band gap (OFR2): none, so it is a metal. The density of states at the Fermi level, averaged over about 0.1 eV, is 1.21 per eV per atom."]}, "run_times": {"this_calculation": ["VASP, OFR2 single point, 3 runs (9 atoms, light settings): from 6.7 min (200 k-points) to 62 min (200 k-points, spin-polarised) on 4 vCPUs (Intel Xeon), summing to 90 min.", "VASP, OFR2 single point (9 atoms, 360 k-points): 6.0 min on 16 vCPUs (Intel Xeon).", "The learned potential PET-OMat, finite-difference Hessian to precondition DFT's relaxation (9 atoms): 14 s on 4 vCPUs (AMD EPYC).", "VASP, OFR2 relaxation (9 atoms, 112 k-points, 7 steps): 28 min on 16 vCPUs (AMD EPYC).", "VASP, OFR2 single point with band energies (9 atoms, 360 k-points, bands at 88 k-points): 13 min on 16 vCPUs (AMD EPYC).", "Together these used 19 vCPU-hours."]}}